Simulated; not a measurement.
{"formula": "KCaP3O9", "space_group": "P-6c2", "property": "effective masses", "method": {"name": "r²SCAN without spin–orbit coupling or phonons, as the bare bands' conductivity masses, averaged over each edge's carriers at 300 K", "program": "The DFT code and BoltzTraP2 26.3.1", "known_error": "We have no test on bands as narrow as its holes', whose masses depend strongly on the functional, and whose real carriers often hop as small polarons, while in our tests the electrons' masses of 12 semiconductors were 8% off HSE06's."}, "notes": ["A carrier's mass is the harmonic mean over directions.", "The distance to the next band is the least at one k-point, among the states within 0.1 eV of the edge.", "The remaining notes are on the crystal's structure and ground state.", "The gap in r²SCAN is typically 20 to 30% too narrow, by our tests."], "values": {"electron_mass_mₑ": 0.55, "electron_masses_by_direction_mₑ": {"in the ab plane": 0.53, "along c": 0.59}, "electron_density_of_states_mass_mₑ": 0.55, "effective_density_of_conduction_states_at_300_K_per_cm3": 1e+19, "conduction_bottom_at": "Γ", "distance_to_the_next_conduction_band_eV": 1.03, "hole_mass_mₑ": 4.4, "hole_masses_by_direction_mₑ": {"in the ab plane": 13, "along c": 1.9}, "hole_density_of_states_mass_mₑ": 8.6, "effective_density_of_valence_states_at_300_K_per_cm3": 6.3e+20, "valence_top_at": "K", "distance_to_the_next_valence_band_eV": 0.08}, "structure": {"cell": {"a": 6.813, "c": 10.429}, "sites": [["K", "2a", 0, 0, 0], ["Ca", "2c", "1/3", "2/3", 0], ["P", "6k", 0.4352, 0.0641, 0.25], ["O", "6k", 0.4402, 0.3016, 0.25], ["O", "12l", 0.0541, 0.3845, 0.1275]], "relaxed_in": "r²SCAN", "starting_structure": "a measured one from the Crystallography Open Database"}, "ground_state": {"method": "r²SCAN", "program": "dft", "energy_above_hull_meV_per_atom": 1, "magnetic_order": "none"}, "run_times": {"this_property": ["r²SCAN single point with band energies, 5 runs (28 atoms, 48 k-points): from 16 s (bands at 21 k-points) to 78 s (bands at 320 k-points) on 16 vCPUs (AMD EPYC), summing to 3.9 min.", "BoltzTraP2, band interpolation and Boltzmann transport (28 atoms, 7 bands, 225 irreducible k-points): 4 s on 4 vCPUs (AMD EPYC).", "Together these used 62 vCPU-minutes."]}}